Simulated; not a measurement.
{"formula": "Cu2SnS3", "space_group": "Cc", "property": "relaxed structure and ground state", "method": {"name": "vdW-DF2", "program": "VASP 6.6.1", "in_general": "The crystal is relaxed with density functional theory in VASP, a plane-wave PAW code, using vdW-DF2, a nonlocal van der Waals functional, with spin. DFT starts from a learned potential's guess (PET-MAD or PET-OMat) where that lies near the starting structure, and from the starting structure too where the guess goes far. A few collinear magnetic orders are tried wherever a moment survives, and the relaxation keeps the starting symmetry unless such an order lowers it. All this is at 0 K, for perfectly ordered crystals, without zero-point energy, spin–orbit coupling or a Hubbard U. VASP gives the energies, forces and stresses, and our own optimiser moves the atoms and the cell, with the stress corrected for the finite cutoff."}, "structure": {"cell": {"a": 6.932, "b": 12.009, "c": 6.965, "beta": 109.72}, "sites": [["Cu", "4a", 0, 0.0813, 0], ["Cu", "4a", 0.0141, 0.2432, 0.4968], ["Sn", "4a", 0.0205, 0.4083, 0.0128], ["S", "4a", 0.3737, 0.0919, 0.1147], ["S", "4a", 0.3789, 0.2598, 0.6335], ["S", "4a", 0.4063, 0.416, 0.1345]], "relaxed_in": "vdW-DF2", "starting_structure": "a measured one from the Crystallography Open Database", "before_relaxation": {"space_group": "Cc", "cell": {"a": 6.656, "b": 11.525, "c": 6.658, "beta": 109.51}, "sites": [["Cu", "4a", 0, 0.0832, 0], ["Cu", "4a", 0.0045, 0.2475, 0.4996], ["Sn", "4a", 0.007, 0.4147, 0.0023], ["S", "4a", 0.3563, 0.0905, 0.0967], ["S", "4a", 0.3751, 0.2679, 0.6327], ["S", "4a", 0.4043, 0.4104, 0.1094]]}}, "values": {"volume_Å3_per_atom": 22.74, "density_g_per_cm3": 4.16, "formation_energy_eV_per_atom": -0.412, "band_gap_eV": 0.0, "magnetic_order": "none"}, "measured": ["Measured at an unlisted temperature: a = 6.656 Å, b = 11.525 Å, c = 6.658 Å and β = 109.51° (Kumar et al., Journal of Materials Chemistry A, 2021; COD 7246217). The relaxed volume is 13.4% larger. In the measured cell, the relaxed fractional coordinates put every atom within 0.15 Å of its measured place."], "notes_on_the_results": {"notes": ["Relaxed Cu₂SnS₃: space group Cc, 12 atoms in the primitive cell, 22.74 Å³ per atom, 4.16 g/cm³", "Neighbours: Cu1 has 4 S at 2.38 to 2.44 Å [CuS₄ tetrahedron, angles 103 to 115°]. Cu2 has 4 S at 2.37 to 2.47 Å [CuS₄ tetrahedron, angles 106 to 114°]. Sn has 4 S at 2.51 to 2.62 Å [SnS₄ tetrahedron, angles 104 to 114°]. S1 has 2 Cu at 2.44 and 2.47 Å and 2 Sn at 2.61 and 2.62 Å. S2 has 3 Cu (1 at 2.38, 1 at 2.39 and 1 at 2.40 Å) and 1 Sn at 2.51 Å. S3 has 3 Cu (1 at 2.37, 1 at 2.38 and 1 at 2.41 Å) and 1 Sn at 2.52 Å. The shortest Cu–Sn distance is 3.87 Å and Cu–Cu 3.90 Å.", "Formation energy: −0.412 eV per atom, from fcc Cu (space group Fm-3m), grey Sn (space group Fd-3m) and orthorhombic S₈ (space group Fddd).", "Magnetism: no moments. No lower state came from starting with parallel spins.", "Band gap (vdW-DF2): none, as the valence and conduction bands overlap, by at least 0.05 eV. The density of states at the Fermi level, averaged over about 0.1 eV, is 0.09 per eV per atom."]}, "run_times": {"this_calculation": ["VASP, vdW-DF2 single point, 4 runs (12 atoms): from 97 s (3×3×3 k-mesh, spin-polarised, light settings) to 5.2 min (192 k-points) on 16 vCPUs, summing to 12 min.", "The learned potential PET-OMat, finite-difference Hessian to precondition DFT's relaxation (12 atoms): 11 s on 4 vCPUs (AMD EPYC).", "VASP, vdW-DF2 relaxation (12 atoms, 84 k-points, 4 steps): 7.2 min on 16 vCPUs (AMD EPYC).", "VASP, vdW-DF2 single point with band energies (12 atoms, 192 k-points, bands at 634 k-points): 18 min on 16 vCPUs (AMD EPYC).", "Together these used 10 vCPU-hours."]}}